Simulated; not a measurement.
{"formula": "La5CuIn4", "space_group": "P4/mmm", "property": "relaxed structure and formation energy", "method": {"name": "r²SCAN", "program": "dft", "known_error": "On alloys and other crystals with few anions or none in our tests, it missed measured formation enthalpies by 0.05 eV per atom and volumes by 1.5% on average. Its competing phases and elements may have used any of our builds. Put on one zero, their energies agreed within 0.13 meV per atom in nine of ten, but about one magnetic run in fifty ended in another state."}, "notes": ["A learned potential took the relaxation's first steps, and DFT finished it. No distortion of lower symmetry was looked for, except any that an order of spins or orbitals brings, so the crystal may be unstable against one.", "The hull is built from a list of measured and predicted phases of these elements, in the same method. Most of those were relaxed by a learned potential and then loosely by DFT, which in a few left the potential's cell as it was.", "In our tests the cohesive energies of 22 transition metals missed by 0.4 eV per atom on average, and a compound carries its elements' errors in proportion.", "The states at the Fermi level are averaged over about 0.1 eV.", "A label such as La1 counts that element's sites, in the structure's order.", "The formation energy is relative to double hcp La, fcc Cu and tetragonal In.", "Our list of phases has no other structure of this formula, so none was compared."], "caution": "Some of these results are doubtful; see the notes after them.", "structure": {"cell": {"a": 3.722, "c": 21.295}, "sites": [["La", "1a", 0, 0, 0], ["La", "2g", 0, 0, 0.2086], ["La", "2g", 0, 0, 0.4169], ["Cu", "1d", 0.5, 0.5, 0.5], ["In", "2h", 0.5, 0.5, 0.1047], ["In", "2h", 0.5, 0.5, 0.3139]], "relaxed_in": "r²SCAN", "before_relaxation": {"source": "a calculated one from the Alexandria database", "space_group": "P4/mmm", "cell": {"a": 3.751, "c": 21.073}, "sites": [["La", "1a", 0, 0, 0], ["La", "2g", 0, 0, 0.208], ["La", "2g", 0, 0, 0.4163], ["Cu", "1d", 0.5, 0.5, 0.5], ["In", "2h", 0.5, 0.5, 0.1044], ["In", "2h", 0.5, 0.5, 0.3132]]}}, "values": {"formation_energy_eV_per_atom": -0.529, "energy_above_hull_meV_per_atom": 38, "cohesive_energy_eV_per_atom": 3.84, "band_gap_eV": 0.0, "states_at_fermi_level_per_eV_per_atom": 0.77, "unenhanced_sommerfeld_coefficient_mJ_per_K2_per_mol_of_atoms": 1.81, "density_g_per_cm3": 6.85, "volume_Å3_per_atom": 29.5, "magnetic_order": "ferrimagnetic", "kind_of_order_is_decided_in_this_method": false, "net_moment_μB_per_formula_unit": 0.29, "dimensions_of_bonding": 3, "is_polar": false, "nearest_neighbours_Å": {"La–Cu": 3.17, "La–In": 3.43}, "neighbours": {"La1": "8 In at 3.45 Å and 4 La at 3.72 Å [cuboctahedron]", "La2": "8 In (4 at 3.44 and 4 at 3.46 Å) and 4 La at 3.72 Å [cuboctahedron]", "La3": "4 Cu at 3.17 Å, 4 In at 3.43 Å and 5 La (1 at 3.54 and 4 at 3.72 Å)", "Cu": "8 La at 3.17 Å [cube]", "In1": "8 La (4 at 3.44 and 4 at 3.45 Å) and 4 In at 3.72 Å [cuboctahedron]", "In2": "8 La (4 at 3.43 and 4 at 3.46 Å) and 4 In at 3.72 Å"}, "shortest_distances_of_other_pairs_Å": {"Cu–Cu": 3.72, "Cu–In": 3.96}, "lowest_mixture_of_other_formulas": [{"formula": "LaIn", "space_group": "I4/mmm", "share_of_atoms": 0.65, "formation_energy_eV_per_atom": -0.66, "structure_is_from": "our own calculations"}, {"formula": "La5In3", "space_group": "I4/mcm", "share_of_atoms": 0.2, "formation_energy_eV_per_atom": -0.547, "structure_is_by_analogy": true}, {"formula": "LaCu2", "space_group": "P6/mmm", "share_of_atoms": 0.15, "formation_energy_eV_per_atom": -0.195, "structure_is_from": "the Materials Project"}], "energy_above_that_mixture_meV_per_atom": 38}, "notes_on_the_results": {"notes": ["The magnetic order is undecided, since the lowest states are too close to rank with confidence. DFT often gives a metal weak moments that the real one lacks, so this one's may not be real."]}, "run_times": {"relaxation_and_ground_state": ["The learned potential PET-MAD, first guess at the structure, which DFT may not use (10 atoms): 21 s on 4 vCPUs (AMD EPYC).", "r²SCAN single point, 11 runs (10 atoms): from 14 s (128 k-points, light settings) to 51 s (128 k-points, spin-polarised, light settings) on 4 vCPUs (AMD EPYC), summing to 5.5 min.", "r²SCAN single point, 3 runs (spin-polarised): from 12 s (20 atoms, 81 k-points, light settings) to 41 s (20 atoms, 64 k-points, light settings) on 16 vCPUs (AMD EPYC), summing to 85 s.", "r²SCAN relaxation (10 atoms, 128 k-points, spin-polarised, 7 steps): 44 s on 16 vCPUs (AMD EPYC).", "r²SCAN single point with band energies (10 atoms, 507 k-points, bands at 96 k-points, spin-polarised): 40 s on 16 vCPUs (AMD EPYC).", "Together these used 68 vCPU-minutes."]}}